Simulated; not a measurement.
{"formula": "Rb3Ca2Br3Cl4", "space_group": "Immm", "property": "electric field gradients and quadrupole couplings", "method": {"name": "r²SCAN+rVV10", "program": "dft", "known_error": "In our tests on 74 crystals, 83 quadrupole couplings of various elements lay typically 10% from the measured ones, and within 25% four times in five, though small ones can be far off."}, "notes": ["The gradients are for atoms at rest. Vzz is the tensor's principal value of largest size. A coupling is the size of eQVzz/h, for the isotope's tabulated quadrupole moment Q (Stone, IAEA, INDC(NDS)-0833, 2021). A site's number counts its element's sites in the structure's order.", "The remaining notes are on the crystal's structure and ground state.", "The gap of a halide in r²SCAN+rVV10 is typically 25 to 35% too narrow, by our tests."], "caution": "Some of these results are doubtful; see the notes after them.", "structure": {"cell": {"a": 5.309, "b": 5.604, "c": 27.485}, "sites": [["Rb", "2a", 0, 0, 0], ["Rb", "4i", 0, 0, 0.1832], ["Ca", "4i", 0, 0, 0.3952], ["Br", "2c", 0.5, 0.5, 0], ["Br", "4j", 0.5, 0, 0.0968], ["Cl", "4i", 0, 0, 0.2987], ["Cl", "4j", 0.5, 0, 0.3972]], "relaxed_in": "r²SCAN+rVV10", "starting_structure": "a calculated one from the Alexandria database"}, "values": {"sites": {"Rb1": {"Vzz_1e21_V_per_m2": -0.94, "asymmetry": 0.56, "isotope": "87Rb", "quadrupole_coupling_size_MHz": 3.05, "highest_NQR_line_MHz": 1.6}, "Rb2": {"Vzz_1e21_V_per_m2": -2.99, "asymmetry": 0.06, "isotope": "87Rb", "quadrupole_coupling_size_MHz": 9.64, "highest_NQR_line_MHz": 4.82}, "Ca": {"Vzz_1e21_V_per_m2": 1.1, "asymmetry": 0.33, "isotope": "43Ca", "quadrupole_coupling_size_MHz": 1.08, "highest_NQR_line_MHz": 0.229}, "Br1": {"Vzz_1e21_V_per_m2": 6.53, "asymmetry": 0.15, "isotope": "79Br", "quadrupole_coupling_size_MHz": 48.7, "highest_NQR_line_MHz": 24.5}, "Br2": {"Vzz_1e21_V_per_m2": 5.26, "asymmetry": 0.28, "isotope": "79Br", "quadrupole_coupling_size_MHz": 39.3, "highest_NQR_line_MHz": 19.9}, "Cl1": {"Vzz_1e21_V_per_m2": -1.09, "asymmetry": 0.98, "isotope": "35Cl", "quadrupole_coupling_size_MHz": 2.16, "highest_NQR_line_MHz": 1.24}, "Cl2": {"Vzz_1e21_V_per_m2": 2.7, "asymmetry": 0.54, "Vzz_axis": "along a (towards a neighbouring Ca)", "isotope": "35Cl", "quadrupole_coupling_size_MHz": 5.34, "highest_NQR_line_MHz": 2.8}}}, "ground_state": {"method": "r²SCAN+rVV10", "program": "dft", "energy_above_hull_meV_per_atom": 45, "magnetic_order": "none"}, "notes_on_the_results": {"notes": ["By Löwdin's projections, Cl1's p orbital along the axis of Vzz holds 1.92 electrons, and the two across it 1.89 each on average; Cl2's p orbital along the axis of Vzz holds 1.82 electrons, and the two across it 1.90 each on average. These counts move charge from anions to cations, so they compare only between sites with like neighbours, and to about 0.03 electron. In our tests an imbalance of under 0.2 electron followed the gradient poorly.", "Where the asymmetry is near 1, Vzz's sign and axis say little."]}, "run_times": {"this_property": ["r²SCAN+rVV10 single point with electric field gradients (12 atoms, 100 k-points): 35 s on 4 vCPUs (Intel Xeon).", "r²SCAN+rVV10 single point (12 atoms, 100 k-points): 54 s on 4 vCPUs (Intel Xeon).", "Together these used 5.9 vCPU-minutes."]}}